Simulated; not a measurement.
{"formula": "Ni2Rh3Ir2", "space_group": "P-1", "property": "magnetic ground state among collinear orders", "method": {"name": "r²SCAN", "program": "dft", "known_error": "On metals of V to Ni other than oxides and halides in our tests, it told rightly whether a magnet has a net moment or is an antiferromagnet in 82 of 96, made strong magnets' net moments 14% too large on average, and gave moments to 13 of 22 that have no magnetic order. Its competing phases and elements may have used any of our builds. Put on one zero, their energies agreed within 0.13 meV per atom in nine of ten, but about one magnetic run in fifty ended in another state."}, "notes": ["The moments are spins alone, and a site's is that within a sphere whose radius is about 0.4 of its atom's shortest bond.", "A label such as Rh1 counts that element's sites, in the structure's order.", "The values with spin–orbit coupling rest on a further run, with no atom moved and the spins started along c. All the others leave it out.", "The polarisation is averaged over about 0.1 eV.", "Moments that are too large can reverse the polarisation's sign, as they do in iron.", "In our tests r²SCAN made most magnetic metals' net moments too large, a few by over half. A weak moment can be several times too large, and even a large one may not be real."], "caution": "Some of these results are doubtful; see the notes after them.", "values": {"magnetic_order": "ferromagnetic", "kind_of_order_is_decided_in_this_method": false, "net_moment_μB_per_formula_unit": 1.94, "magnetisation_T": 0.25, "site_moments_μB": {"Ni": 0.6, "Rh1": 0.23, "Rh2": 0.18, "Ir": 0.13}, "spin_polarisation_at_fermi_level_percent": 10, "with_spin_orbit": {"sizes_of_spin_moments_μB": {"Ni": 0.56, "Rh": 0.18}, "net_spin_moment_μB_per_formula_unit": 1.78}, "without_it_on_the_same_k_points": {"sizes_of_spin_moments_μB": {"Ni": 0.61, "Rh": 0.21}, "net_spin_moment_μB_per_formula_unit": 2.0}, "list_of_orders": [{"order": "parallel spins", "energy_meV_per_magnetic_atom": 0}, {"order": "spins opposed in all of the Ni–Ni pairs at 2.63 Å and all at 3.74 Å", "energy_meV_per_magnetic_atom": 4.1}, {"order": "spins opposed in none of the Ni–Ni pairs at 2.63 Å and all at 3.74 Å", "energy_meV_per_magnetic_atom": 4.1}, {"order": "spins opposed in all of the Ni–Ni pairs at 2.63 Å and none at 3.74 Å (0.4 μB on Ni)", "energy_meV_per_magnetic_atom": 7.1}]}, "structure": {"cell": {"a": 4.559, "b": 4.558, "c": 4.621, "alpha": 99.61, "beta": 99.8, "gamma": 99.51}, "sites": [["Ni", "2i", 0.14, 0.5727, 0.288], ["Rh", "1a", 0, 0, 0], ["Rh", "2i", 0.4247, 0.7069, 0.8535], ["Ir", "2i", 0.2844, 0.1414, 0.5686]], "relaxed_in": "r²SCAN", "starting_structure": "a calculated one from the Alexandria database"}, "ground_state": {"method": "r²SCAN", "program": "dft", "energy_above_hull_meV_per_atom": 35}, "notes_on_the_results": {"notes": ["By their coarse meshes of k-points, the list's energies can be several meV off.", "The magnetic order is undecided, since the lowest states are too close to rank with confidence. One of them has opposed spins and no net moment, and the values are for another. DFT often gives a metal weak moments that the real one lacks, so this one's may not be real.", "This is the lowest state found from 17 collinear starts. The list's distances and energies, per Ni, are from rougher runs with fewer k-points, on the structure relaxed from parallel spins. With the two compared states relaxed and with the full k-points, the best other state lies 2.2 meV per Ni higher. The list leaves out the state without moments, which lies at +9.4."]}}